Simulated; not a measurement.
{"property": "how strain changes a hop's barrier", "host": "rock-salt TaC", "formula": "TaC", "defect": "W on a site of Ta paired with a vacancy of Ta", "symbol": "W_Ta–v_Ta", "method": "Plane-wave PAW DFT, in a supercell of 128 sites with 4×4×4 k-points, Methfessel–Paxton smearing of 0.2 eV and the defect's own symmetry, at 0 K and without vibrations, dispersion or spin–orbit coupling. The starts are the lowest form and the highest saddle of the lowest path for long-range travel that a search with elastic bands had found in r²SCAN, without strain and with an older build. That path keeps the vacancy within 4.5 Å of the guest. PBEsol relaxed the atoms to 0.005 eV/Å without strain, and to 0.01 at each strain of the series. The saddle, to twice those forces, came from a minimum-mode search on 2×2×2 k-points that tested its curvature and order once but not its ends, and was mostly followed by relaxations across that mode and our own Newton steps along it. r²SCAN and RPBE each moved the atoms again, without strain. Each method has its own lattice and elastic constants, and its cutoff's middle is 390 eV in PBEsol, 450 eV in r²SCAN and 390 eV in RPBE. Each relaxed cell was searched for lower electronic states of that symmetry. A strained one starts from the unstrained structure and magnetic order, so another form may come lower under strain. Dipoles come from the stress less the perfect supercell's, averaged over the defect's own symmetry.", "known_error": "This kind missed its check against measurements. The main methods missed five measured migration volumes, all small and four of them in metals, by 93% of their mean size on average, and one in its sign. PBEsol came within 15% on average of ten activation volumes of diffusion in Cu, Ag, Au and Al, but those are mostly the vacancy's formation. Five interstitials' anisotropies at rest in bcc metals came within 4% on average, though four were measured only as one range. No compound or saddle's anisotropy was checked. The k-mesh suits the barrier and the migration volume, in which its error mostly cancels, but is coarse for each state's own relaxation volume and dipole. ", "definitions": "Strain and stress are positive in tension. The conventional cell's a lies along x and its b in the plane of x and y, and tensors are listed as xx, yy, zz, yz, xz and xy. The elastic dipole is minus the formation energy's slope in the strain, with the atoms' chemical potentials fixed. The relaxation volume is that energy's slope in the pressure, where 1 Å³ is 6.24 meV/GPa. It's the crystal's change of volume at a fixed number of sites. An atom's listed neighbours are only its nearest, and may leave out bonds that are over about a tenth longer. So these volumes and the series leave out the new site that a vacancy's atom may take elsewhere, which its formation volume and enthalpy would include. The barrier is the saddle's energy over the lowest form's, which needn't lie beside it, and leaves out the defect's formation. The migration dipole is the saddle's less the mean over the lowest form's orientations, and a positive migration volume means that pressure raises the barrier. Under biaxial strain the crystal is a film on the named plane with a free face, and under uniaxial stress a bar along the named direction with free sides, both by linear elasticity. Slopes are for the printed orientation under each equivalent plane or direction. The series takes at each sign the one that lowers the energy most, as if the defect could turn, and does so for the form and the saddle separately, so it gives the easiest copy of this hop, which needn't be enough for long-range travel. The barrier's slopes hold only while a strain splits the lowest form's orientations by less than kT.", "notes": ["Another form lay within 0.15 eV of the lowest, and could fall below it under strain.", "The series changes the barrier by more than the margin at which the search met another saddle on this path and another path's top. No such rival was strained, so at the larger strains this needn't be the barrier to travel."], "host_crystal": {"space_group": "Fm-3m", "a_b_c_Å": {"PBEsol": [4.439, 4.439, 4.439], "r²SCAN": [4.462, 4.462, 4.462], "RPBE": [4.495, 4.495, 4.495]}, "volume_per_atom_Å3": {"PBEsol": 10.93, "r²SCAN": 11.1, "RPBE": 11.36}, "bulk_modulus_GPa": {"PBEsol": 341, "r²SCAN": 336, "RPBE": 310}, "elastic_constants_in_PBEsol_GPa": {"C11": 774, "C12": 125, "C44": 185}}, "lowest_form": {"structure_in_PBEsol": {"point_group_within_0.04_Å": "4mm", "in_words": "One W has 6 C at 2.17 to 2.24 Å, and lies on a site of Ta, which in the perfect crystal has 6 neighbours at a mean 2.22 Å. A site of Ta, which in the perfect crystal has 6 neighbours at a mean 2.22 Å, is empty, with 6 C at 2.24 to 2.27 Å from its middle.", "nearest_atoms_Å": ["W 0.00 0.00 -2.25", "C 0.00 0.00 -4.42", "C 2.20 0.00 -2.18", "C 0.00 -2.20 -2.18", "C 0.00 2.20 -2.18", "C -2.20 0.00 -2.18", "C 0.00 0.00 -0.01", "C -2.25 0.00 2.25", "C 0.00 2.25 2.25", "C 0.00 -2.25 2.25", "C 0.00 0.00 4.50", "C 2.25 0.00 2.25"]}, "Bader_charges_and_volumes_in_PBEsol": "W +1.53 e and 11.8 Å³; the perfect host's C -1.86 e and 10.9 Å³; the perfect host's Ta +1.86 e and 10.9 Å³", "elastic_dipole_eV": {"PBEsol": [-9.2, -9.2, -7.8, 0.0, 0.0, 0.0], "r²SCAN": [-8.3, -8.3, -7.2, 0.0, 0.0, 0.0], "RPBE": [-8.2, -8.2, -7.1, 0.0, 0.0, 0.0]}, "relaxation_volume_Å3": {"PBEsol": -4.1, "r²SCAN": -3.8, "RPBE": -4.1}}, "saddle": {"structure_in_PBEsol": {"point_group_within_0.04_Å": "m", "in_words": "One W has 3 C at 2.10 to 2.11 Å and 2 C at 2.30 Å, and lies 0.28 Å from a site of Ta, which in the perfect crystal has 6 neighbours at a mean 2.22 Å. One Ta lies between the sites, with 2 C at 1.96 to 1.97 Å and 2 C at 2.21 Å. A site of Ta, which in the perfect crystal has 6 neighbours at a mean 2.22 Å, is empty, with 4 C at 2.09 to 2.24 Å and 2 C at 2.47 to 2.50 Å from its middle. A second has the same distances. The host's other largest moves are C by 0.37 Å and C by 0.34 Å.", "nearest_atoms_Å": ["W -0.96 -1.67 0.96", "Ta 0.30 0.30 -0.30", "C -1.05 0.71 1.05", "C 1.67 0.71 -1.67", "C 1.31 -1.40 0.68", "C -0.68 -1.40 -1.31", "C -0.80 -3.76 0.80", "C -0.80 -1.54 3.05", "C -3.05 -1.54 0.80", "C 1.41 2.85 0.77", "C -0.77 2.85 -1.41", "C 1.43 0.69 3.03", "C 3.68 0.69 0.78", "C -3.03 0.69 -1.43", "C -0.78 0.69 -3.68"]}, "Bader_charges_and_volumes_in_PBEsol": "W +1.43 e and 11.7 Å³; Ta +1.81 e and 12.4 Å³", "elastic_dipole_eV": {"PBEsol": [14.7, -9.0, 14.7, 0.6, -12.4, -0.6], "r²SCAN": [15.5, -2.4, 15.5, 0.9, -12.0, -0.9], "RPBE": [14.8, -4.1, 14.8, 0.7, -11.7, -0.7]}, "relaxation_volume_Å3": {"PBEsol": 3.2, "r²SCAN": 4.5, "RPBE": 4.4}}, "hop": {"largest_moves_between_its_ends": "Ta by (2.1, 0.0, 2.1) Å", "barrier_eV": {"PBEsol": 5.28, "r²SCAN": 5.0, "RPBE": 4.85}, "migration_dipole_eV": {"PBEsol": [23.4, -0.3, 23.4, 0.6, -12.4, -0.6], "r²SCAN": [23.5, 5.5, 23.5, 0.9, -12.0, -0.9], "RPBE": [22.7, 3.8, 22.7, 0.7, -11.7, -0.7]}, "migration_volume_Å3": {"PBEsol": 7.3, "r²SCAN": 8.3, "RPBE": 8.5}, "slopes_of_the_barrier": {"meV_per_%_of_biaxial_strain": {"(0 0 1), (1 0 0)": {"PBEsol": -155, "r²SCAN": -206, "RPBE": -185}, "(0 1 0)": {"PBEsol": -470, "r²SCAN": -450, "RPBE": -441}}, "meV_per_%_of_strain_under_uniaxial_stress": {"[1 0 0], [0 0 1]": {"PBEsol": -202, "r²SCAN": -191, "RPBE": -187}, "[0 1 0]": {"PBEsol": 69, "r²SCAN": 16, "RPBE": 30}}}, "classical_rates_with_an_assumed_prefactor_of_1e13_per_s": {"at_400_°C": {"log10_of_hops_per_s": {"PBEsol": -26.5, "r²SCAN": -24.4, "RPBE": -23.3}, "factor_at_1_GPa_of_pressure": {"PBEsol": 0.46, "r²SCAN": 0.41, "RPBE": 0.4}, "range_of_the_methods_in_decades": 3.2}}}, "agreement_of_the_methods": "Each of the defect's volumes and slopes has 3 methods. Of the 7 that aren't close to zero, they agree on every sign, and their range is a median 14% of the largest size.", "series_in_PBEsol": {"hydrostatic_pressure": {"volume_change_%": [-1.5, 0.0, 1.5], "pressure_GPa": [5.29, 0.0, -4.95], "lowest_form": {"mean_distance_from_W_to_its_6_nearest_C_Å": [2.196, 2.206, 2.216], "mean_distance_from_an_empty_site_of_Ta_to_its_neighbours_Å": [2.232, 2.25, 2.268]}, "saddle": {"mean_distance_from_W_to_its_5_nearest_C_Å": [2.175, 2.184, 2.192], "mean_distance_from_an_empty_site_of_Ta_to_its_neighbours_less_any_that_has_left_its_site_Å": [2.267, 2.285, 2.302]}, "barrier_eV": [5.511, 5.283, 5.046]}, "biaxial_strain_on_(0 0 1)_unless_another_is_named": {"strain_%": [-2.0, -1.0, 0.0, 1.0, 2.0], "stress_GPa": [-19.39, -9.12, 0.0, 8.07, 15.18], "volume_change_per_unit_strain": 1.68, "lowest_form": {"plane": ["(0 0 1)", "(0 0 1)", null, "(0 1 0)", "(0 1 0)"], "mean_distance_from_W_to_its_6_nearest_C_Å": [2.179, 2.192, 2.206, 2.216, 2.227], "mean_distance_from_an_empty_site_of_Ta_to_its_neighbours_Å": [2.209, 2.23, 2.25, 2.27, 2.29]}, "saddle": {"plane": ["(0 0 1)", "(0 0 1)", null, "(0 1 0)", "(0 1 0)"], "mean_distance_from_W_to_its_5_nearest_C_Å": [2.173, 2.178, 2.184, 2.203, 2.222], "mean_distance_from_an_empty_site_of_Ta_to_its_neighbours_less_any_that_has_left_its_site_Å": [2.245, 2.264, 2.285, 2.302, 2.32]}, "barrier_eV": [5.427, 5.404, 5.283, 4.812, 4.325]}, "uniaxial_stress_along_[1 0 0]_unless_another_is_named": {"strain_%": [-1.0, 0.0, 1.0], "stress_GPa": [-7.78, 0.0, 7.0], "volume_change_per_unit_strain": 0.72, "lowest_form": {"direction": ["[1 0 0]", null, "[0 0 1]"], "mean_distance_from_W_to_its_6_nearest_C_Å": [2.2, 2.206, 2.209], "mean_distance_from_an_empty_site_of_Ta_to_its_neighbours_Å": [2.241, 2.25, 2.259]}, "saddle": {"direction": ["[0 1 0]", null, "[1 0 0]"], "mean_distance_from_W_to_its_5_nearest_C_Å": [2.187, 2.184, 2.192], "mean_distance_from_an_empty_site_of_Ta_to_its_neighbours_less_any_that_has_left_its_site_Å": [2.275, 2.285, 2.292]}, "barrier_eV": [5.189, 5.283, 5.075]}}, "run_times": ["PBEsol relaxation and search for lower states of the perfect supercell, in the DFT code (128 atoms): 167 s on 32 vCPUs (AMD EPYC).", "PBEsol relaxation and search for lower states, in the DFT code (127 atoms): 2,277 s on 32 vCPUs (Intel Xeon).", "PBEsol relaxations and searches for lower states under strain of the perfect supercell, in the DFT code, 6 runs (128 atoms): 523 to 2,803 s each on 32 vCPUs (AMD EPYC, Intel Xeon).", "PBEsol relaxations and searches for lower states under strain, in the DFT code, 3 runs (127 atoms): 1,622 to 4,980 s each on 32 vCPUs (AMD EPYC, Intel Xeon).", "PBEsol saddle search, in the DFT code (127 atoms): 1,054 s on 32 vCPUs (Intel Xeon).", "PBEsol saddle search and search for lower states, in the DFT code (127 atoms): 1,807 s on 32 vCPUs (Intel Xeon).", "PBEsol saddle searches and searches for lower states under strain, in the DFT code, 3 runs (127 atoms): 2,718 to 4,641 s each on 32 vCPUs (AMD EPYC, Intel Xeon).", "r²SCAN relaxation and search for lower states of the perfect supercell, in the DFT code (128 atoms): 275 s on 32 vCPUs (Intel Xeon).", "r²SCAN relaxation and search for lower states, in the DFT code (127 atoms): 2,619 s on 32 vCPUs (Intel Xeon).", "r²SCAN saddle search and search for lower states, in the DFT code (127 atoms): 4,429 s on 32 vCPUs (Intel Xeon).", "RPBE relaxation and search for lower states of the perfect supercell, in the DFT code (128 atoms): 136 s on 32 vCPUs (AMD EPYC).", "RPBE relaxation and search for lower states, in the DFT code (127 atoms): 786 s on 32 vCPUs (Intel Xeon).", "RPBE saddle search and search for lower states, in the DFT code (127 atoms): 2,003 s on 32 vCPUs (Intel Xeon)."]}